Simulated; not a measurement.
{"formula": "Tl3SrNi2F9", "space_group": "P-3m1", "property": "orbital make-up of the electronic states", "method": {"name": "r²SCAN+U (U = 2.4 eV on Ni), with Löwdin's projections of the states", "program": "our DFT code", "known_error": "In our tests on eleven compounds of Cr to Ni, VASP's U, which acts on other orbitals than our DFT code's, gave the d states 1 to 9 points more of the valence edge, in one made the lowest empty state another band's, and moved the d states' centre up by up to 0.4 eV and the anion's p down by up to 0.6 in the five where those were compared, while another choice of orbitals often changes a share by 10 to 60% of itself."}, "notes": ["Our DFT code projects the states on free atoms' orbitals, made orthogonal by Löwdin's method, and our own script averages over energy, so counts and shares are approximate.", "A shell's centre is the mean energy of the middle 80% of its filled states, over all its element's atoms, and its marks are the means around their 10% and 90% points. Its count includes its share of the bonds, so a formally empty shell has one too.", "What a shell has below the lowest energy that is counted, as in the 2s bands of N, O and F, is left out, so its count can be short.", "Energies are from the valence-band top, and states are counted down to −12 eV, or −17 for Tl 6s. A shell may have gaps between its marks, so its centre is a mean and needn't be a level. Weight in a distant band can pull a mark far out, and the centre too.", "The U lowers the filled states of the shell that it acts on and raises the empty ones, so these figures depend on its size.", "The shares of the highest filled and the lowest empty state are means over any states that are degenerate with them. Those within 0.3 eV can differ, since a flatter band nearby can outweigh that state.", "The rest of the states lies in shells that aren't named, such as most elements' outer s, or in no orbital, as between the atoms. Most metals' empty p shells aren't projected on, so their neighbours' counts and shares take in part of that weight.", "The empty d shell of Sr is projected on for the shares, and not for the counts.", "The d shell of Sr is wide enough to take in part of the neighbours' states, so its weight in the filled states can be too high.", "These states are calculated without spin–orbit coupling, which would split Tl 6p.", "The remaining notes are on the crystal's structure and ground state.", "In our tests on five chlorides and bromides, the gap in r²SCAN with a U was up to 1.5 eV too narrow. We have tested no fluoride, whose gap may be several eV too narrow.", "With spin–orbit coupling a gap in r²SCAN+U is usually too narrow, so it needn't be nearer the real one than the gap without.", "r²SCAN+U can choose the wrong magnetic order, or give one to a crystal that really has none."], "values": {"filled_shells": {"Tl 6s": {"electrons_per_atom": 1.9, "centre_eV": -2.17, "lower_mark_eV": -4.7, "upper_mark_eV": -0.2}, "Tl 6p": {"electrons_per_atom": 0.5, "centre_eV": -3.01, "lower_mark_eV": -4.4, "upper_mark_eV": -1.1}, "Ni 3d": {"electrons_per_atom": 8.1, "centre_eV": -1.91, "lower_mark_eV": -4.8, "upper_mark_eV": -0.5}, "F 2p": {"electrons_per_atom": 5.7, "centre_eV": -2.77, "lower_mark_eV": -4.5, "upper_mark_eV": -1.1}}, "shares_within_0.3_eV_of_the_valence_band_top_percent": {"F 2p": 41, "Tl 6s": 35, "Ni 3d": 22, "Tl 6p": 1, "the rest": 1}, "shares_within_0.3_eV_of_the_conduction_band_bottom_percent": {"Tl 6p": 50, "Ni 3d": 29, "Sr 4d": 3, "F 2p": 3, "Tl 6s": 1, "the rest": 14}, "shares_of_the_highest_filled_state_percent": {"F 2p": 44, "Tl 6s": 44, "Ni 3d": 11, "the rest": 1}, "shares_of_the_lowest_empty_state_percent": {"Tl 6p": 58, "Ni 3d": 19, "Sr 4d": 5, "F 2p": 2, "the rest": 16}}, "structure": {"cell": {"a": 5.965, "c": 7.677}, "sites": [["Tl", "1a", 0, 0, 0], ["Tl", "2d", "1/3", "2/3", 0.2914], ["Sr", "1b", 0, 0, 0.5], ["Ni", "2d", "1/3", "2/3", 0.8465], ["F", "3e", 0.5, 0, 0], ["F", "6i", 0.1764, 0.8236, 0.6995]], "relaxed_in": "r²SCAN+U (U = 2.4 eV on Ni)", "starting_structure": "a calculated one from the Alexandria database"}, "ground_state": {"method": "r²SCAN+U", "program": "our DFT code", "energy_above_hull_meV_per_atom": 32, "magnetic_order": "antiferromagnetic"}, "run_times": {"this_property": ["Our DFT code, r²SCAN+U single point with density of states, 2 runs (15 atoms, 100 k-points, 968-point k-mesh for the density of states, spin-polarised): 89 to 99 s each on 16 vCPUs (Intel Xeon).", "Of these, the runs added for the analysis of the shells (methods run: r²SCAN+U) used 24 vCPU-minutes.", "Of these, the runs added for the analysis of the band edges (methods run: r²SCAN+U) used 26 vCPU-minutes.", "A calculation may also rest on runs that weren't added for it."]}}